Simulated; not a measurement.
{"formula": "CaCuO2", "space_group": "Cmmm", "property": "effective masses", "method": {"name": "r²SCAN without spin–orbit coupling or phonons, as the bare bands' conductivity masses, averaged over each edge's carriers at 300 K", "program": "The DFT code and BoltzTraP2 26.3.1", "known_error": "We have no test on magnets, whose masses depend strongly on the functional."}, "notes": ["A carrier's mass is the harmonic mean over directions.", "The distance to the next band is the least at one k-point, among the states within 0.1 eV of the edge.", "The moments are held in their order, which a real crystal may have lost at 300 K. Another order, even of nearly the same energy, can halve or double a heavy mass.", "Values are capped at 50 mₑ. A heavier mass is only rough, and the interpolation's noise can make it far too light.", "The remaining notes are on the crystal's structure and ground state.", "The crystal's relaxation began in space group P2_12_12 with 16 atoms in the primitive cell, and ended within 0.03 Å of the higher symmetry of space group Cmmm.", "A real form can lie above another if it is made at high pressure or temperature. DFT can also misrank two forms, as r²SCAN puts rutile above anatase, and hcp Co above bcc.", "r²SCAN can choose the wrong magnetic order, or give one to a crystal that really has none."], "caution": "Some of these results are doubtful; see the notes after them.", "structure": {"cell": {"a": 5.408, "b": 11.029, "c": 3.143}, "sites": [["Ca", "4i", 0, 0.1357, 0], ["Cu", "4j", 0, 0.3775, 0.5], ["O", "4f", 0.25, 0.25, 0.5], ["O", "4h", 0.2461, 0, 0.5]], "relaxed_in": "r²SCAN", "starting_structure": "a calculated one from the Materials Project"}, "values": {"electron_mass_mₑ": 1.6, "electron_masses_by_direction_mₑ": {"along a": 0.56, "along b": 40, "along c": "over 50"}, "electron_density_of_states_mass_mₑ": 8.7, "effective_density_of_conduction_states_at_300_K_per_cm3": 6.5e+20, "distance_to_the_next_conduction_band_of_its_spin_eV": 0.04, "hole_mass_mₑ": 1.2, "hole_masses_by_direction_mₑ": {"along a": 0.61, "along b": 1.3, "along c": "over 50"}, "hole_density_of_states_mass_mₑ": 4.5, "effective_density_of_valence_states_at_300_K_per_cm3": 2.4e+20, "distance_to_the_next_valence_band_of_its_spin_eV": 0.46}, "ground_state": {"method": "r²SCAN", "program": "dft", "energy_above_hull_meV_per_atom": 57, "magnetic_order": "antiferromagnetic"}, "notes_on_the_results": {"notes": ["Electrons: 0.56 mₑ along a, 40.4 along b and 52 along c, with a harmonic mean of 1.64. Their density-of-states mass, with all bands and valleys, is 8.73 mₑ. At the edge's own wavevector, the next band of its spin lies 0.13 eV higher. Among the states within 0.1 eV of the edge, that vertical distance falls to about 0.04 eV.", "Holes: 0.61 mₑ along a, 1.33 along b and 250 along c, with a harmonic mean of 1.25. Their density-of-states mass, with all bands and valleys, is 4.48 mₑ. At the edge's own wavevector, the next band of its spin lies 0.87 eV lower. Among the states within 0.1 eV of the edge, that vertical distance falls to about 0.46 eV.", "The gap of these bands, 0.87 eV, is well under HSE06's, 2.89, but HSE06 can overstate the gaps of such compounds, so either may be the nearer.", "The magnetic cell is twice as large as the crystal's primitive cell. That folds the bands, so the next band can be the same one, brought from another wavevector.", "The remaining notes are on the crystal's structure and ground state.", "Another structure of this formula, one from the Materials Project in space group P4/mmm, lies 49 meV per atom below the crystal.", "Without a U, the gap in r²SCAN of a compound with moments on an open d shell can be several times too narrow."]}, "run_times": {"this_property": ["r²SCAN single point with band energies, 6 runs (16 atoms, 240 k-points, spin-polarised): from 16 s (bands at 2 k-points) to 56 s (bands at 320 k-points) on 16 vCPUs, summing to 4.0 min.", "BoltzTraP2, band interpolation and Boltzmann transport (16 atoms, 8 bands, 558 irreducible k-points): 8 s on 4 vCPUs (Intel Xeon).", "Together these used 65 vCPU-minutes."]}}